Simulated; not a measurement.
{"formula": "MoRh", "space_group": "Pmma", "property": "pair of antisites", "of": {"defect": "Mo and Rh on each other's sites", "charge": 0}, "method": {"name": "r²SCAN supercell, relaxed in a fixed cell", "program": "dft", "known_error": "It wasn't checked against measurement; in seven tests a larger cell changed it by up to 0.34 eV, and may change it by more where the two atoms aren't neighbours or leave their sites."}, "notes": ["Two nearby atoms of unlike elements, from among Mo and Rh, were exchanged in a supercell of 48 atoms that repeats every 9.5 Å, and all atoms were relaxed in the fixed cell."], "structure": {"cell": {"a": 4.406, "b": 2.734, "c": 4.807}, "sites": [["Mo", "2e", 0.25, 0, 0.1709], ["Rh", "2f", 0.25, 0.5, 0.6738]], "relaxed_in": "r²SCAN", "starting_structure": "a calculated one from the Materials Project"}, "values": {"energy_to_exchange_two_nearby_atoms_eV": 0.9}, "ground_state": {"method": "r²SCAN", "program": "dft", "energy_above_hull_meV_per_atom": 0, "magnetic_order": "none"}, "notes_on_the_results": {"notes": ["The cheapest pair is Mo–Rh (2.70 Å), whose exchange takes 0.90 eV.", "The mean distance to the atoms that were nearest to each site goes from 2.73 to 2.72 Å with Rh on Mo's site and from 2.74 to 2.75 Å with Mo on Rh's site.", "A learned potential (PET-OMat) gave DFT its first guesses, and found no other low minimum by pushing the atoms around this pair, leaving aside any in which it goes back. Also relaxed: Mo–Rh (2.78 Å), 0.04 eV higher; Mo–Rh (2.75 Å), 0.08 eV higher."]}, "run_times": {"this_property": ["The learned potential PET-OMat, relaxations of a supercell with an antisite pair (48 atoms, 3 defect positions): 18 s on 16 vCPUs (Intel Xeon).", "r²SCAN relaxation in a fixed cell, 4 runs (48 atoms, 3×3×3 k-mesh): from 2.8 min (5 steps) to 10 min (6 steps) on 16 vCPUs, summing to 22 min.", "r²SCAN single point, 9 runs (48 atoms): from 2.2 min (3×3×3 k-mesh, spin-polarised) to 12 min (6×6×6 k-mesh) on 16 vCPUs, summing to 44 min.", "r²SCAN single point, 2 runs (4 atoms): 6 s (324 k-points) and 24 s (2,592 k-points) on 4 vCPUs (AMD EPYC).", "Together these used 18 vCPU-hours.", "Its runs, timed or not, include those on the perfect crystal."]}}